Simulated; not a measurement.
{"formula": "TaIrSe4", "space_group": "Pmn2_1", "property": "band gap", "method": {"name": "HSE06, without phonons or spin–orbit coupling, but for the values that name the coupling", "program": "dft", "known_error": "In our tests on nine compounds of Pd, Pt or Ir without moments, none an oxide, fluoride or chloride, HSE06 missed the measured gap by 0.3 eV on average, either way."}, "notes": ["In our tests on eight semiconductors of Ru or Ir, HSE06's gaps were 0.3 eV wider than measured on average, and r²SCAN's were the nearer in six.", "HSE06's band edges were sought on its k-mesh, at points where the ground state's bands lie at or near their edges, and where its own levels pointed to a narrower gap. So a place that symmetry doesn't fix is usually taken from those bands, and is only rough.", "The change that spin–orbit coupling makes to the gap is from HSE06 made self-consistent with it.", "Coordinates of k are in the reciprocal axes of the conventional cell."], "caution": "The crystal's structure or ground state is in some doubt; see the notes after the results.", "structure": {"cell": {"a": 3.6, "b": 11.702, "c": 12.495}, "sites": [["Ir", "2a", 0, 0.0337, 0], ["Ir", "2a", 0, 0.2483, 0.4945], ["Ta", "2a", 0, 0.5509, 1.0028], ["Ta", "2a", 0, 0.7644, 0.4941], ["Se", "2a", 0, 0.062, 0.3943], ["Se", "2a", 0, 0.1839, 0.856], ["Se", "2a", 0, 0.3467, 0.1079], ["Se", "2a", 0, 0.3966, 0.6408], ["Se", "2a", 0, 0.5605, 0.3904], ["Se", "2a", 0, 0.6961, 0.8612], ["Se", "2a", 0, 0.8476, 0.0996], ["Se", "2a", 0, 0.9121, 0.6337]], "relaxed_in": "r²SCAN+rVV10", "starting_structure": "a guess, made by putting other elements into another crystal's structure, and relaxing or resizing it with learned potentials"}, "values": {"band_gap_eV": 0.71, "gap_type": "indirect, but nearly direct", "valence_top_at": "near k = (0.06, 0.5, 0)", "conduction_bottom_at": "Γ", "least_direct_gap_eV": 0.74, "least_direct_gap_at": "Γ", "band_gap_with_spin_orbit_eV": 0.6, "gap_type_with_spin_orbit": "direct, or nearly so", "least_direct_gap_with_spin_orbit_eV": 0.6}, "ground_state": {"method": "r²SCAN+rVV10", "program": "dft", "energy_above_hull_meV_per_atom": 0, "band_gap_eV": 0.33, "band_gap_with_spin_orbit_eV": 0.29, "magnetic_order": "none"}, "notes_on_the_results": {"notes": ["At their nearest, the two edges' k-points lie 0.29 Å⁻¹ apart.", "The coupling changes the ground state's gap by at most a third, and on average narrows its direct gaps by under a third of the least one, so the bands are taken not to be inverted by it.", "The remaining notes are on the crystal's structure and ground state.", "The ground state's band edges weren't searched for again with spin–orbit coupling, so its gap with that may be too wide."]}, "run_times": {"this_property": ["HSE06 single point with band energies, 2 runs (24 atoms): 56 s (24 k-points, bands at 3 k-points) and 65 s (32 k-points, bands at 1 k-point) on 32 vCPUs (AMD EPYC).", "HSE06 single point with band energies (24 atoms, 10 k-points, bands at 3 k-points): 49 s on 16 vCPUs (AMD EPYC).", "HSE06 single point, 2 runs (24 atoms): 55 s (32 k-points) and 58 s (24 k-points) on 32 vCPUs.", "HSE06 single point (24 atoms, 10 k-points): 32 s on 16 vCPUs (AMD EPYC).", "HSE06+SOC single point with band energies, 3 runs (24 atoms, 24 k-points): from 10 min (bands at 5 k-points) to 17 min (bands at 8 k-points) on 32 vCPUs, summing to 38 min.", "Together these used 23 vCPU-hours."]}}